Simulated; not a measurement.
{"formula": "Y2BiFeO7", "space_group": "Imma", "property": "electric field gradients and quadrupole couplings", "method": {"name": "r²SCAN+U (U = 2.5 eV on Fe)", "program": "dft", "known_error": "In our tests on 74 crystals, none a known magnet or with a U, 83 quadrupole couplings lay typically 10% from the measured ones, but small ones can be far off, and in four salts with nearly degenerate d orbitals Fe's Mössbauer splittings were mostly 1.6 to 3 times too large."}, "notes": ["The gradients are for atoms at rest. Vzz is the tensor's principal value of largest size. A coupling is the size of eQVzz/h, for the isotope's tabulated quadrupole moment Q (Stone, IAEA, INDC(NDS)-0833, 2021, and for Bi arXiv:2503.19488). A site's number counts its element's sites in the structure's order. The gradients are calculated with harder PAW data than usual, which can change the gradients at elements other than Bi by about a tenth.", "Spin–orbit coupling is left out, which can move the gradients at and beside Bi. In our tests it moved some heavy elements' by next to nothing, and Bi's in Bi₂Se₃ by over half.", "The gradients are those of the magnetic state, whose order, uneven filling of the orbitals or slight distortion can give a site a gradient or an asymmetry that the structure's symmetry forbids. Where it makes a site's atoms differ, the largest is given. An NQR line leaves out the hyperfine field of that order, which would split it.", "The remaining notes are on the crystal's structure and ground state.", "In our tests on oxides, the gap in r²SCAN with a U missed measured ones by 0.5 eV on average, and was about as often too wide as too narrow.", "r²SCAN+U can choose the wrong magnetic order, or give one to a crystal that really has none."], "caution": "Some of these results are doubtful; see the notes after them.", "structure": {"cell": {"a": 7.291, "b": 7.432, "c": 10.373}, "sites": [["Y", "4a", 0, 0, 0], ["Y", "4c", 0.25, 0.25, 0.25], ["Bi", "4b", 0, 0, 0.5], ["Fe", "4d", 0.25, 0.25, 0.75], ["O", "4e", 0, 0.25, 0.1243], ["O", "4e", 0, 0.25, 0.4034], ["O", "4e", 0, 0.25, 0.8293], ["O", "16j", 0.2165, 0.0379, 0.6265]], "relaxed_in": "r²SCAN+U (U = 2.5 eV on Fe)", "starting_structure": "a guess, made by putting other elements into another crystal's structure, and relaxing or resizing it with learned potentials"}, "values": {"sites": {"Y1": {"Vzz_1e21_V_per_m2": -7.88, "asymmetry": 0.29}, "Y2": {"Vzz_1e21_V_per_m2": -10.2, "asymmetry": 0.23}, "Bi": {"Vzz_1e21_V_per_m2": 35.3, "asymmetry": 0.4, "Vzz_axis": "at 78° to its shortest bond (to O)", "isotope": "209Bi", "quadrupole_coupling_size_MHz": 361, "highest_NQR_line_MHz": 59.3}, "Fe": {"Vzz_1e21_V_per_m2": -6.83, "asymmetry": 0.95}, "O1": {"Vzz_1e21_V_per_m2": 0.2, "asymmetry": 0.43, "isotope": "17O", "quadrupole_coupling_size_MHz": 0.124, "highest_NQR_line_MHz": 0.036}, "O2": {"Vzz_1e21_V_per_m2": -6.43, "asymmetry": 0.31, "isotope": "17O", "quadrupole_coupling_size_MHz": 3.98, "highest_NQR_line_MHz": 1.17}, "O3": {"Vzz_1e21_V_per_m2": -2.64, "asymmetry": 0.57, "isotope": "17O", "quadrupole_coupling_size_MHz": 1.63, "highest_NQR_line_MHz": 0.463}, "O4": {"Vzz_1e21_V_per_m2": 8.64, "asymmetry": 0.5, "isotope": "17O", "quadrupole_coupling_size_MHz": 5.35, "highest_NQR_line_MHz": 1.54}}}, "ground_state": {"method": "r²SCAN+U", "program": "dft", "energy_above_hull_meV_per_atom": 20, "magnetic_order": "antiferromagnetic"}, "notes_on_the_results": {"notes": ["By Löwdin's projections, Bi's p orbital along the axis of Vzz holds 0.56 electrons, and the two across it 0.57 each on average. These counts move charge from anions to cations, so they compare only between sites with like neighbours, and to about 0.03 electron. In our tests an imbalance of under 0.2 electron followed the gradient poorly.", "Where the asymmetry is near 1, Vzz's sign and axis say little."]}, "run_times": {"this_property": ["r²SCAN+U single point with electric field gradients (22 atoms, 5×5×5 k-mesh, spin-polarised, 800 eV cutoff): 69 s on 16 vCPUs (AMD EPYC).", "r²SCAN+U single point (22 atoms, 5×5×5 k-mesh, spin-polarised): 36 s on 16 vCPUs (AMD EPYC).", "Together these used 28 vCPU-minutes."]}}